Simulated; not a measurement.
{"formula": "Co3NiAl4", "space_group": "P4/mmm", "property": "optical response and colour of a metal", "method": {"name": "r²SCAN", "program": "dft", "known_error": "In our tests on 21 metals, its reflectance near 633 nm missed the measured one by 4 percentage points in the median, but by 19 to 28 in copper, TiN and AuAl₂, and in an earlier test by 38 in VN."}, "notes": ["The spectrum is that of independent particles, without local fields or spin–orbit coupling. The free electrons' damping isn't calculated, but taken as 0.1 eV. The transitions between bands are smeared by 0.1 eV, and their lifetimes, which would smooth peaks and dips, are left out.", "A reflectance is a flat surface's at normal incidence, and the colour is that of its mirror reflection in daylight. They and ε are means over polarisations. The film is free-standing and has that mean ε, and the sunlight is AM1.5G. The sphere is far smaller than the wavelength, and a value for a range is a mean over photon energy.", "These are the figures of the magnetic order that is given, and can change much with that order. The plasma energy and colour can be far off if the moments are false. Its magnetic order, with its orbitals, has less symmetry than the structure, and so adds to any difference between polarisations. Domains, or warmth, would average that part out.", "The lowest plasmon is taken as the first energy at which ε₁ rises through zero with an ε₂ under 2, or under 5 if that zero is sharp. The strongest peak of energy loss can lie far higher. Over 8 eV ε₁ often grazes zero, so the plasmon can be many eV wide, and another zero could have counted. Its energy hasn't been tested against measurement.", "The remaining notes are on the crystal's structure and ground state.", "r²SCAN puts the magnetic metals Cr, Fe and Co too low in energy beside many of their compounds, so one that has been made can seem unstable, most of all where that element is among its competing phases.", "r²SCAN can give a metal moments that are too large, or that the real one lacks, and can choose the wrong order."], "caution": "The crystal's structure or ground state is in some doubt; see the notes after the results.", "values": {"unscreened_plasma_energy_of_free_electrons_eV": 4.13, "polarisation_of_plasmon_and_onset": "across c", "lowest_plasmon_eV": 19.29, "interband_onset_eV": null, "reflectance_percent": {"450 nm": 38, "550 nm": 45, "633 nm": 48, "650 nm": 48}, "permittivity_at_633_nm": {"ε1": 0.0, "ε2": 14}, "interband_ε2": {"0.5 eV": 59, "0.75 eV": 27, "1 eV": 20, "1.25 eV": 17, "1.5 eV": 14, "2 eV": 13, "3 eV": 9.3, "5 eV": 10}, "plasmonic_quality_−ε1/ε2_at_633_nm": 0.0, "colour_CIELAB": {"L*": 73, "a*": 1, "b*": 7, "C*": 7}, "sunlight_absorbed_by_an_opaque_piece_percent": 46, "daylight_through_a_10_nm_film_percent": 35, "width_of_hyperbolic_range_eV": null, "absorption_of_a_small_sphere_in_water_um2_per_um3": {"400 to 700 nm": 20, "700 to 1350 nm": 8.2}, "mean_interband_ε2_from_800_to_2500_nm": 24}, "structure": {"cell": {"a": 2.846, "c": 11.359}, "sites": [["Co", "1a", 0, 0, 0], ["Co", "2g", 0, 0, 0.2507], ["Ni", "1b", 0, 0, 0.5], ["Al", "2h", 0.5, 0.5, 0.1243], ["Al", "2h", 0.5, 0.5, 0.3725]], "relaxed_in": "r²SCAN", "starting_structure": "a calculated one from the Alexandria database"}, "ground_state": {"method": "r²SCAN", "program": "dft", "energy_above_hull_meV_per_atom": 5, "magnetic_order": "antiferromagnetic"}, "notes_on_the_results": {"notes": ["The free electrons' plasma energy is 4.13 eV (4.2 across c and 4.0 along c). The plasmon is given for light polarised across c, where the crystal conducts best. That polarisation's ε₁ first rises through zero at 2.03 eV, but with an ε₂ of 13 that is too damped to count as a plasmon. The lowest zero that is sharp, or has little loss, is the plasmon at 19.29 eV.", "Up to 8 eV, the mean ε₂ of the transitions between bands has local peaks of 11 at 5.3 eV and 11 at 6.6 eV. For light polarised across c, the ε₂ of the transitions between bands is already over 1 at 0.3 eV, the lowest energy that is looked at, so no onset is given. A clear window, in which it stays under 1 just above the plasmon, is looked for only where the plasmon lies under 5 eV.", "At 633 nm, by axis, ε is −0.33 + 13i across c and 0.65 + 15i along c.", "Between 0.5 and 5 eV, a small sphere of it in water absorbs with its most prominent peak at 3.60 eV, where its cross-section for each volume is 32 μm² per μm³ and ε is 1.8 + 6.9i for the polarisation that absorbs most. The sphere's plasmon needs ε₁ near −3.5 and a small ε₂.", "From 1.51 eV to 2.31 eV, ε₁ is negative for one polarisation and positive for another, and that is the widest of several such stretches. But to count as hyperbolic it has to be larger in size than ε₂ in both, and no such range is 0.05 eV wide. Within that stretch it comes nearest at 2.04 eV, where ε is 0.06 + 13i across c and 0.27 + 14i along c.", "The order of its spins splits polarisations that the structure makes alike, so its contrast between polarisations and any hyperbolic range may owe something to that order, and aren't given as values.", "The remaining notes are on the crystal's structure and ground state.", "In its magnetic order, a distortion strains the crystal by up to 1.2%, which is averaged out in the structure that is given."]}, "run_times": {"this_property": ["r²SCAN single point with independent-particle optics (16 atoms, 504 k-points, 252-point k-mesh for the optics, 183 bands, k·p interpolation between the k-points, spin-polarised): 96 s on 16 vCPUs (AMD EPYC)."]}}